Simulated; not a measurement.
{"formula": "BaPd", "space_group": "Cmcm", "property": "Seebeck coefficient against doping and temperature", "of": {"carriers": "electrons"}, "method": {"name": "Boltzmann equation at a constant relaxation time, on r²SCAN's bands with spin–orbit coupling", "program": "The DFT code and BoltzTraP2 26.3.1", "known_error": "In our tests on six undoped semimetals at 300 K, it had the wrong sign in four, and missed the measured coefficients by 9 to 177 μV/K. In later tests with the DFT code on ScAs and WSi₂, whose bands overlap by over 1 eV, it had the right signs, and missed their small coefficients by up to 7 μV/K. Our only test on a doped crystal whose bands overlap by over 0.1 eV in r²SCAN was Cu₃SbSe₄, which is really a semiconductor, and there it missed measured coefficients by up to 340 μV/K."}, "notes": ["BoltzTraP2 interpolated the bands from 811 k-points that symmetry leaves distinct, and misses further points near the edges by about 2 meV.", "Each mass is that of one parabolic band with as many electrons and the same conductivity or Seebeck coefficient. Those are of the electrons alone, and count the undoped crystal's own among them.", "The values without an axis are for grains of all orientations side by side.", "While one sign of carrier conducts, the coefficient depends on how the relaxation time changes with energy, and not on its length. The second set of values has scattering in proportion to the density of states, which in doped crystals missed measurements by more, nearly always falling short, and sometimes had the wrong sign. Among undoped semimetals it had the measured sign in CoSi, NbP, NbAs, TaAs and ScAs, but on r²SCAN's bands not in Fe₂VAl.", "Doping only moves the Fermi level in the static crystal's bands, which is crude at 10²¹ per cm³. Phonon drag and polarons are left out, and whether the crystal can be so doped or so heated isn't calculated.", "The remaining notes are on the crystal's structure and ground state.", "A real form can lie above another if it is made at high pressure or temperature. DFT can also misrank two forms, as r²SCAN puts rutile above anatase, and hcp Co above bcc."], "caution": "Some of these results are doubtful; see the notes after them.", "values": {"net_doping_per_cm3": [1e+18, 1e+19, 1e+20, 1e+21], "seebeck_coefficient_microvolt_per_K": {"300 K": [28, 27, 18, -34], "600 K": [21, 19, 5, -58], "900 K": [6, 5, -7, -68]}, "seebeck_coefficient_with_scattering_by_density_of_states_microvolt_per_K": {"300 K": [-6, -7, -12, -6], "600 K": [-16, -16, -19, -11], "900 K": [-23, -23, -23, -16]}, "seebeck_coefficient_by_axis_microvolt_per_K": {"a": {"300 K": [5, 3, -12, -31], "600 K": [-8, -10, -26, -57], "900 K": [-18, -19, -31, -73]}, "b": {"300 K": [-11, -11, -16, -29], "600 K": [-33, -34, -40, -54], "900 K": [-52, -53, -58, -70]}, "c": {"300 K": [59, 59, 56, -39], "600 K": [63, 62, 50, -63], "900 K": [48, 47, 36, -63]}}, "conductivity_over_relaxation_time_1e18_per_ohm_m_s": {"300 K": [46, 46, 42, 100], "600 K": [53, 53, 52, 96], "900 K": [65, 65, 65, 95]}, "conductivity_over_relaxation_time_by_axis_1e18_per_ohm_m_s": {"a": {"300 K": [30, 30, 30, 89], "600 K": [38, 38, 39, 86], "900 K": [50, 50, 51, 84]}, "b": {"300 K": [37, 37, 39, 94], "600 K": [42, 42, 44, 91], "900 K": [50, 50, 52, 88]}, "c": {"300 K": [70, 69, 58, 120], "600 K": [79, 79, 72, 110], "900 K": [95, 95, 92, 110]}}, "undoped_seebeck_coefficient_microvolt_per_K": {"300 K": 28, "600 K": 21, "900 K": 6}, "undoped_seebeck_coefficient_with_scattering_by_density_of_states_microvolt_per_K": {"300 K": -6, "600 K": -16, "900 K": -23}, "undoped_seebeck_coefficient_by_axis_microvolt_per_K": {"a": {"300 K": 5, "600 K": -8, "900 K": -18}, "b": {"300 K": -11, "600 K": -33, "900 K": -52}, "c": {"300 K": 59, "600 K": 63, "900 K": 48}}, "undoped_conductivity_over_relaxation_time_1e18_per_ohm_m_s": {"300 K": 46, "600 K": 53, "900 K": 65}, "undoped_conductivity_over_relaxation_time_by_axis_1e18_per_ohm_m_s": {"a": {"300 K": 30, "600 K": 38, "900 K": 50}, "b": {"300 K": 37, "600 K": 42, "900 K": 50}, "c": {"300 K": 70, "600 K": 80, "900 K": 96}}, "undoped_carriers_of_each_sign_per_cm3": {"300 K": 1.5e+20, "600 K": 2.1e+20, "900 K": 3.2e+20}, "fermi_level_above_the_conduction_band_bottom_eV": {"300 K": [0.17, 0.17, 0.19, 0.4], "600 K": [0.18, 0.18, 0.2, 0.39], "900 K": [0.19, 0.19, 0.21, 0.37]}, "conductivity_mass_in_electron_masses": {"300 K": [0.21, 0.21, 0.22, 0.28], "600 K": [0.23, 0.23, 0.24, 0.3], "900 K": [0.26, 0.26, 0.27, 0.32]}, "seebeck_mass_in_electron_masses": {"300 K": [0.57, 0.57, 0.64, 1.1], "600 K": [0.76, 0.77, 0.81, 1.1], "900 K": [0.9, 0.9, 0.93, 1.1]}, "highest_power_factor_over_relaxation_time_1e10_W_per_m_K2_s": {"300 K": 14, "600 K": 33, "900 K": 44}, "doping_at_that_power_factor_per_cm3": {"300 K": 7e+20, "600 K": 1e+21, "900 K": 1e+21}, "seebeck_coefficient_at_that_power_factor_microvolt_per_K": {"300 K": -42, "600 K": -59, "900 K": -68}, "overlap_of_these_bands_eV": 0.25}, "structure": {"cell": {"a": 4.426, "b": 11.829, "c": 4.679}, "sites": [["Ba", "4c", 0, 0.1376, 0.25], ["Pd", "4c", 0, 0.431, 0.25]], "relaxed_in": "r²SCAN", "starting_structure": "a calculated one from the Materials Project"}, "ground_state": {"method": "r²SCAN", "program": "dft", "energy_above_hull_meV_per_atom": 9, "magnetic_order": "none"}, "notes_on_the_results": {"notes": ["The undoped crystal's own electrons and holes change the coefficient by 10 μV/K or more up to 10²⁰ per cm³ at 300 K, up to 10²⁰ at 600 K and up to 10²¹ at 900 K, and the second set's often at heavier doping and lower temperature too. Those values, of which some even have their sign reversed, hang on the overlap, and on giving electrons and holes the same relaxation time.", "The bands have an overlap of 0.25 eV, against an overlap of 0.31 eV without spin–orbit coupling. A narrow gap or an overlap can change much with the method, and these results with it.", "Within 0.3 eV of their bottom, the conduction bands have minima at a point near k = (0.34, 0.01, 0.02) (2 valleys), at a point near k = (0.44, 0, 0.17) (4 valleys, 0.01 eV higher) and at a point near k = (0.19, 1, 0.37) (4 valleys, 0.19 eV higher). Here k is in the reciprocal axes of the conventional cell. Valleys with a barrier of under 15 meV between them count as one.", "If the real crystal has a gap, even HSE06 may leave it too narrow or closed, since the structure was relaxed without one, which can move the bonds that set it.", "The undoped values hang on the overlap, and the coefficient above all on the assumption that electrons and holes have the same relaxation time. At 300, 600 and 900 K the two sets disagree even in its sign, so the bands alone don't settle it.", "The highest power factor is sought among the dopings of 10¹⁷ to 10²¹ per cm³ that give the coefficient the carriers' own sign, and leave the Fermi level within 0.5 eV of the overlap. At 900 K it is still rising at one of those limits. At 300, 600 and 900 K its coefficient is under 100 μV/K in size, so the carriers' own conduction of heat would leave a poor thermoelectric.", "The remaining notes are on the crystal's structure and ground state.", "The crystal lies 9 meV per atom above another structure of this formula, one from the Materials Project in space group P6_3/mmc."]}, "run_times": {"this_property": ["r²SCAN+SOC single point with band energies, 4 runs (4 atoms, 480 k-points): from 17 s (bands at 70 k-points) to 26 s (bands at 263 k-points) on 16 vCPUs (AMD EPYC), summing to 84 s.", "BoltzTraP2, band interpolation and Boltzmann transport (4 atoms, 5 bands, 811 irreducible k-points): 33 s on 4 vCPUs (Intel Xeon).", "BoltzTraP2, band interpolation and search for valleys (4 atoms, 5 bands, 811 irreducible k-points): 28 s on 4 vCPUs (Intel Xeon).", "Together these used 26 vCPU-minutes."]}}